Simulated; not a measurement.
{"formula": "CsTmCoS3", "space_group": "Cmcm", "property": "lattice thermal conductivity", "of": {"temperature_K": 600}, "method": {"name": "the phonons' Boltzmann equation with three-phonon, four-phonon and isotope scattering but none by spins, and wave-like tunnelling between branches, on forces from r²SCAN+rVV10", "program": "Our DFT code, phono3py 4.13 and FourPhonon 1.3, with our own scripts for the force constants", "known_error": "In our test of r²SCAN near 300 K on 44 crystals that are bonded in three dimensions, it lay typically 13% above single crystals' measured values and 50% above polycrystals', and one in ten was off by a factor of 2. None of those was a metal or a magnet, or held hydrogen."}, "notes": ["The crystal is taken as perfectly ordered, and any mixing of its elements on one kind of site, as in a solid solution, would usually lower the conductivity, and greatly if their masses differ widely.", "The conductivity is a mean over directions, for the perfect lattice as it is at 0 K, whether or not that survives to this temperature.", "The force constants were fitted to the forces in 58 randomly displaced supercells, with Born charges found by perturbation theory in our DFT code with PBEsol+U, on the crystal as relaxed in that, with a U of 3.32 eV on Co.", "The strongest bonds set the cubic forces' share, which says little of a loosely held atom.", "The carriers' medians are weighted by the heat that each mode carries, and that of the free path needn't be the product of the other two. These medians follow whichever modes still carry the heat, so more scattering can raise them.", "The carriers' speed along a direction is only its part that way, and the figures that name no direction are of the mean.", "Branches are counted from the lowest at each wavevector.", "The phonons' mesh has 1,050 wavevectors, and a listed mode's share of the heat is that of all its equivalent wavevectors together. The modes nearest Γ also stand for the longer waves that the mesh misses, so their shares, and those of the lowest frequencies, depend on the mesh. The four-phonon rates are sampled at random, so the lifetime and share of a mode that is scattered mostly that way can be far off.", "Tunnelling between branches is in the conductivity, and is left out of the shares of the heat and of the medians.", "The 4f levels of Tm, which scatter phonons and hold heat in a real crystal, are left out.", "An element's sites are numbered in the order in which the structure lists them.", "The heat capacity and the diffusivity too are the vibrations' alone.", "Wavevectors q are in the reciprocal axes of the conventional cell. After ≡ comes the shortest equivalent one.", "Our tests of these vibrations against measurement had no crystal with a partly filled 4f shell in the core.", "The remaining notes are on the crystal's structure and ground state.", "Tm is calculated as trivalent, with its 4f electrons held in the core, so their moment and levels are left out. Its PAW file is pslibrary's, regenerated with an added f projector that was set by agreement with VASP.", "Tm's empty 4f level may really lie below the conduction band, and narrow the gap.", "Without a U, the gap in r²SCAN+rVV10 of a compound with moments on an open d shell can be several times too narrow.", "r²SCAN+rVV10 can choose the wrong magnetic order, or give one to a crystal that really has none."], "values": {"conductivity_W_per_m_K": 1.3, "conductivity_by_axis_W_per_m_K": {"a": 2.1, "b": 0.5, "c": 1.2}, "isotopically_pure_conductivity_W_per_m_K": 1.3, "conductivity_in_100_nm_grains_W_per_m_K": 1.1, "conductivity_by_axis_within_one_100_nm_grain_W_per_m_K": {"a": 1.7, "b": 0.38, "c": 1.1}, "frequency_below_which_heat_is_carried_in_100_nm_grains_cm-1": {"50%": 58, "90%": 129}, "percent_of_heat_by_the_lowest_three_branches_in_100_nm_grains": 41, "lattice_thermal_diffusivity_mm2_per_s": 0.8, "isochoric_heat_capacity_MJ_per_m3_K": 1.59, "heat_carriers": {"median_free_path_nm": 7.9, "median_speed_km_per_s": 1.7, "median_lifetime_ps": 4.9, "percent_of_heat_capacity_that_carries_half_the_heat": 2.7}, "heat_carriers_along_the_best_direction": {"median_speed_km_per_s": 1.4, "median_lifetime_ps": 4.6, "percent_of_heat_capacity_that_carries_half_the_heat": 2.3}, "heat_carriers_along_the_worst_direction": {"median_speed_km_per_s": 1.4, "median_lifetime_ps": 10, "percent_of_heat_capacity_that_carries_half_the_heat": 0.18}, "frequency_below_which_heat_is_carried_cm-1": {"50%": 52, "90%": 123}, "percent_of_heat_by_frequency_cm-1": {"0 to 25": 24, "25 to 50": 25, "50 to 75": 23, "75 to 100": 12, "100 to 125": 7, "125 to 150": 3, "150 to 175": 0, "175 to 200": 0, "200 to 225": 1, "over 225": 5}, "percent_of_heat_by_branch": {"1": 10, "2": 16, "3": 24, "4": 6, "5": 5, "6": 3, "7 to 36": 37}, "modes_that_carry_the_most_heat": [{"branch": 3, "at": "q = (1/15, 0, 0)", "equivalent_wavevectors": 2, "frequency_cm-1": 24, "speed_km_per_s": 4.0, "lifetime_ps": 46, "percent_of_heat": 3.8}, {"branch": 3, "at": "q = (1/15, 0, 1/7)", "equivalent_wavevectors": 4, "frequency_cm-1": 29, "speed_km_per_s": 3.6, "lifetime_ps": 19, "percent_of_heat": 1.9}, {"branch": 2, "at": "q = (0, 0, 1/7)", "equivalent_wavevectors": 2, "frequency_cm-1": 11, "speed_km_per_s": 2.3, "lifetime_ps": 86, "percent_of_heat": 1.8}, {"branch": 3, "at": "q = (0, 1/5, 0)", "equivalent_wavevectors": 2, "frequency_cm-1": 14, "speed_km_per_s": 3.1, "lifetime_ps": 46, "percent_of_heat": 1.6}, {"branch": 3, "at": "q = (1/15, 1/5, 0)", "equivalent_wavevectors": 4, "frequency_cm-1": 27, "speed_km_per_s": 3.8, "lifetime_ps": 14, "percent_of_heat": 1.6}, {"branch": 3, "at": "q = (0, 0, 1/7)", "equivalent_wavevectors": 2, "frequency_cm-1": 20, "speed_km_per_s": 4.1, "lifetime_ps": 24, "percent_of_heat": 1.6}, {"branch": 2, "at": "q = (1/15, 0, 0)", "equivalent_wavevectors": 2, "frequency_cm-1": 13, "speed_km_per_s": 2.3, "lifetime_ps": 52, "percent_of_heat": 1.4}, {"branch": 1, "at": "q = (0, 1/5, 1/7)", "equivalent_wavevectors": 4, "frequency_cm-1": 14, "speed_km_per_s": 2.2, "lifetime_ps": 40, "percent_of_heat": 1.3}], "heat_capacity_weighted_anharmonic_linewidth_percent_of_frequency": 3.4, "that_linewidth_without_four_phonon_scattering_percent": 2.2, "cubic_forces_at_classical_thermal_displacements_percent_of_harmonic": 28, "four_phonon_percent_of_heat_carrying_phonons_scattering": 21, "tunnelling_percent_of_conductivity": 9}, "structure": {"cell": {"a": 3.904, "b": 15.266, "c": 10.306}, "sites": [["Cs", "4c", 0, 0.2615, 0.25], ["Tm", "4a", 0, 0, 0], ["Co", "4c", 0, 0.5359, 0.25], ["S", "4c", 0, 0.951, 0.25], ["S", "8f", 0, 0.3862, 0.562]], "relaxed_in": "r²SCAN+rVV10", "starting_structure": "a calculated one from the Materials Project"}, "ground_state": {"method": "r²SCAN+rVV10", "program": "our DFT code", "energy_above_hull_meV_per_atom": 0, "magnetic_order_without_4f_moments": "antiferromagnetic"}, "notes_on_the_results": {"notes": ["The forces are those of the antiferromagnetic state that was calculated, at 0 K. Its spins then have less symmetry than the crystal, so the fit averages the force constants over their domains, and misses the harmonic forces by 0.2%. Heat that the spins carry is left out, and so is their scattering of phonons. That scattering would lower the lattice's part, above all where the spins are disordered. In our test at 300 K, MnF₂, MnO and MnTe, and NiO and Fe₂O₃ with a U, came out at 0.7 to 1.4 times their measured conductivities, but Cr₂O₃ at 3.4 times.", "The conductivity would be 31% higher without four-phonon scattering, and 3% lower in the relaxation-time approximation.", "Our own correction for the longest sound waves, which phono3py's mesh samples poorly, gives 9% of the conductivity.", "The grains' walls are taken to scatter every phonon. The conductivity in grains includes 0.11 W/(m K) of tunnelling, which was calculated again with the walls' scattering added to the modes' widths. The values by axis within one grain include tunnelling.", "Tunnelling isn't calculated again for the mean values without four-phonon scattering and with one isotope of each element, but is held at 0.11 W/(m K).", "By the fitted force constants, the lowest optical mode at Γ is 43 cm⁻¹, with 47% of its kinetic energy on Cs, 38% on Tm and 12% on S; and the lowest mode of the waves that double the cell, at the zone-boundary point q = (1, 0, 0) ≡ (0, 1, 0), is 26 cm⁻¹, moving the atoms mostly along c, with 54% of its kinetic energy on Tm, 25% on S (15% on S2) and 17% on Co. Under 40 cm⁻¹ the fit can be off by tens of cm⁻¹, and can hide a weak instability. A mode can be low because its atoms are heavy, so these shares needn't show which atom is held most loosely.", "A separate calculation of its harmonic spectrum, by frozen waves, found no imaginary mode at its own wavevectors."]}, "run_times": {"this_property": ["Drawing of randomly displaced supercells: 2 s on 4 vCPUs (AMD EPYC).", "Our DFT code, r²SCAN+rVV10 single point, 62 runs (spin-polarised): from 31 s (72 atoms, 4 k-points) to 3.0 min (120 atoms, 6 k-points) on 16 vCPUs, summing to 74 min.", "Our DFT code, PBEsol+U single point, 4 runs (24 atoms, spin-polarised): from 17 s (8 k-points, light settings) to 32 s (16 k-points) on 4 vCPUs (AMD EPYC), summing to 1.7 min.", "Our DFT code, PBEsol+U single point (24 atoms, 60 k-points, spin-polarised): 27 s on 16 vCPUs (AMD EPYC).", "Our DFT code, PBEsol+U search for the lowest filling of the orbitals, 2 runs (24 atoms, 4 k-points, spin-polarised, light settings): 16 to 46 s each on 4 vCPUs (AMD EPYC).", "Our DFT code, PBEsol+U relaxation (24 atoms, 16 k-points, spin-polarised, 7 steps): 81 s on 16 vCPUs (AMD EPYC).", "Our DFT code, PBEsol+U single point with band energies, 2 runs (24 atoms, 60 k-points, spin-polarised): 41 s (bands at 22 k-points) and 61 s (bands at 70 k-points) on 16 vCPUs (AMD EPYC).", "Our DFT code, PBEsol+U DFPT permittivity and Born charges with their ground state (24 atoms, 45 k-points, 144-point k-mesh for the field's response in a reduced basis, spin-polarised): 12 min on 16 vCPUs (AMD EPYC).", "phono3py and FourPhonon, phonon Boltzmann transport with three-phonon scattering and randomly sampled four-phonon processes, after a fit of force constants to given forces (12 atoms, 1,050 three-phonon q-points): 6.2 min on 16 vCPUs (AMD EPYC).", "Together these used 26 vCPU-hours."]}}